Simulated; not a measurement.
{"formula": "CsLaI4", "space_group": "Cmc2_1", "property": "relaxed structure and formation energy", "method": {"name": "r²SCAN+rVV10", "program": "our DFT code"}, "notes": ["The values with spin–orbit coupling rest on a further run, with no atom moved. All the others leave it out. In our tests on six compounds, our DFT code and VASP differed by 0.01 eV per atom on average in the coupling's effect on the formation energy.", "The hull is built from a list of measured and predicted phases of these elements, in the same method. Most of those were relaxed by a learned potential and then loosely by DFT, which in a few left the potential's cell as it was.", "A label such as I1 counts that element's sites, in the structure's order.", "The formation energy is relative to bcc Cs, double hcp La and solid I₂.", "Our list of phases has no other structure of this formula, so none was compared.", "The gap of a halide in r²SCAN+rVV10 is typically 25 to 35% too narrow, by our tests.", "With spin–orbit coupling a gap in r²SCAN+rVV10 is usually too narrow, so it needn't be nearer the real one than the gap without."], "structure": {"cell": {"a": 6.375, "b": 22.129, "c": 8.561}, "sites": [["Cs", "4a", 0, 0.1507, 0], ["La", "4a", 0, 0.4015, 0.0602], ["I", "4a", 0, 0.0844, 0.562], ["I", "4a", 0, 0.2894, 0.2715], ["I", "4a", 0, 0.3304, 0.7568], ["I", "4a", 0, 0.4672, 0.4009]], "relaxed_in": "r²SCAN+rVV10", "before_relaxation": {"source": "a calculated one from the Alexandria database", "space_group": "Cmc2_1", "cell": {"a": 6.392, "b": 23.451, "c": 8.88}, "sites": [["Cs", "4a", 0, 0.1613, 0], ["La", "4a", 0, 0.4084, 0.0639], ["I", "4a", 0, 0.0827, 0.5804], ["I", "4a", 0, 0.298, 0.2575], ["I", "4a", 0, 0.3398, 0.7697], ["I", "4a", 0, 0.4698, 0.396]]}}, "values": {"formation_energy_eV_per_atom": -1.721, "energy_above_hull_meV_per_atom": 70, "cohesive_energy_eV_per_atom": 3.52, "band_gap_eV": 3.12, "gap_is_direct": false, "least_direct_gap_eV": 3.24, "density_g_per_cm3": 4.29, "volume_Å3_per_atom": 50.32, "magnetic_order": "none", "formation_energy_with_spin_orbit_eV_per_atom": -1.706, "band_gap_with_spin_orbit_eV": 2.95, "least_direct_gap_with_spin_orbit_eV": 2.98, "dimensions_of_bonding": 3, "is_polar": true, "nearest_neighbours_Å": {"La–I": 3.04, "Cs–I": 3.85}, "neighbours": {"Cs": "9 I at 3.85 to 4.49 Å [1 more I at 5.03 Å]", "La": "6 I at 3.04 to 3.26 Å [LaI₆ octahedron, angles 80 to 96°]", "I1": "2 La at 3.20 Å (169° apart) and 1 Cs at 4.03 Å", "I2": "1 La at 3.07 Å and 3 Cs (1 at 3.85 and 2 at 3.97 Å)", "I3": "1 La at 3.04 Å and 3 Cs (2 at 3.89 and 1 at 4.49 Å)", "I4": "2 La at 3.21 and 3.26 Å (142° apart) and 2 Cs at 4.20 Å"}, "lowest_mixture_of_other_formulas": [{"formula": "Cs3LaI6", "space_group": "P4_2/m", "share_of_atoms": 0.556, "formation_energy_eV_per_atom": -1.806, "structure_is_from": "the Materials Project"}, {"formula": "LaI3", "space_group": "Cmcm", "share_of_atoms": 0.444, "formation_energy_eV_per_atom": -1.773, "structure_is_from": "the Materials Project"}], "energy_above_that_mixture_meV_per_atom": 70}, "notes_on_the_results": {"notes": ["DFT reaches this structure both by itself and after a learned potential has taken the relaxation's first steps. No distortion of lower symmetry was looked for, except any that an order of spins or orbitals brings, so the crystal may be unstable against one.", "Through its 6 I, La shares corners with 4 La (La–I–La 142 to 169°). That count leaves out Cs.", "No moments survive from a start with parallel spins.", "The band gap is indirect, from a point near k = (0.4, 0, 0) to Γ. The least direct gap lies at a point near k = (0, 0, 0.18). Here k is in the reciprocal axes of the conventional cell."], "on_the_method": {"known_error": "On compounds with a large volume per atom in our tests, it missed measured formation enthalpies by 0.06 eV per atom and volumes by 1.7% on average. Its competing phases and elements may have used any of our builds. Put on one zero, their energies agreed within 0.13 meV per atom in nine of ten, but about one magnetic run in fifty ended in another state."}}, "run_times": {"relaxation_and_ground_state": ["Our DFT code, r²SCAN+rVV10 single point, 3 runs (12 atoms): from 14 s (15 k-points) to 57 s (20 k-points, spin-polarised) on 4 vCPUs (Intel Xeon), summing to 2.1 min.", "Our DFT code, r²SCAN+rVV10 relaxation, 3 runs (12 atoms): from 20 s (15 k-points, 6 steps) to 29 s (20 k-points, 8 steps) on 16 vCPUs (Intel Xeon), summing to 72 s.", "Our DFT code, r²SCAN+rVV10 relaxation (12 atoms, 15 k-points, 2 steps): 22 s on 4 vCPUs (Intel Xeon).", "Our DFT code, r²SCAN+rVV10 single point with band energies, 2 runs (12 atoms, 20 k-points): 9 s (bands at 51 k-points) and 29 s (bands at 38 k-points) on 16 vCPUs.", "Our DFT code, r²SCAN+rVV10 single point with band energies (12 atoms, 20 k-points, bands at 6 k-points): 26 s on 4 vCPUs (Intel Xeon).", "Our DFT code, r²SCAN+rVV10+SOC single point with band energies, 2 runs (12 atoms, 15 k-points): 41 s (bands at 13 k-points) and 51 s (with a search for the band edges over many further k-points) on 16 vCPUs (Intel Xeon).", "Together these used 65 vCPU-minutes."]}}